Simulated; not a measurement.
{"title": "First ligand exchange, on amorphous InGaZnO₄ with 6.9 OH per nm²: WCl₅ binds at O–H and loses Cl as HCl", "sort": "first ligand exchange", "process": "Steps of this sort occur in a precursor's half-cycle of atomic layer deposition. These molecules and this surface are one of many combinations that were calculated for comparison, and need not be a working process.", "equation": "O–H* + WCl₅ → O–WCl₄* + HCl", "notation": "A star marks what is bound to the surface.", "surface": "amorphous InGaZnO₄ with 6.9 OH per nm²", "molecules": ["WCl₅, tungsten pentachloride", "HCl, hydrogen chloride"], "series": [{"series": "on several surfaces: WCl₅ binds at X–H and loses Cl as HCl", "what_changes": "the surface", "here": "amorphous InGaZnO₄ with 6.9 OH per nm²"}, {"series": "on amorphous InGaZnO₄ with 6.9 OH per nm²: MCl₅ binds at O–H and loses Cl as HCl", "what_changes": "the central atom M", "here": "W"}, {"series": "on amorphous InGaZnO₄ with 6.9 OH per nm²: WCl₅ loses one Cl after another, the first as it arrives from the gas", "what_changes": "the number of ligands already lost", "here": 0}], "method": {"slab": "The slab was cut from a glass that the learned potential PET-MAD-S 1.6 quenched from the melt, and that r²SCAN+rVV10 relaxed to zero stress. Its lower part is held, and carries three split water molecules. That potential placed the water, and annealed the slab, and r²SCAN+rVV10 then chose among several forms. This is one patch of 1.2 nm² of one glass, whose sites differ from each other and from other patches'. For this record DFT relaxed all but the 49 held atoms of the slab's 105 (Ga₁₂In₁₂Zn₁₂H₁₄O₅₅), in a periodic cell of 10.83 by 10.76 Å at 88° (1.16 nm²) that is 27.5 Å high. Any DFT that went into making the slab beforehand, as for its lattice constants, was done in our DFT code, another plane-wave PAW code.", "dft": "Plane-wave PAW DFT in VASP 6.6.1, with a cutoff of 500 eV, the Γ point alone, Gaussian smearing of 0.01 eV and a dipole correction. Each gas is one molecule in a box, at the same cutoff. The PAW datasets are VASP's Cl_h, Ga_d, H_GW, In_d, O_GW_new, W_sv_GW and Zn_GW, whose projectors are applied in real space on slabs. Structures were converged on r²SCAN+rVV10's own forces, to 0.03 eV/Å unless a doubt says otherwise, by our optimiser, in which a learned potential only chooses the next point. Each energy is then a single point from a fresh start, with its total moment held at a whole number. Where a closed shell on a slab had orbitals that polarise easily, or a narrow gap, a start with opposed moments was tried too, and a triplet if that won, if the gap was narrow or, in r²SCAN+rVV10, if one atom had filled and empty levels close together. A molecule with a small gap was tried at other total moments. Other methods began from r²SCAN+rVV10's moments, and on a slab kept an open shell's total. The lowest state is given, and that search can miss a lower one. The values in HSE06-D3(BJ), rev-vdW-DF2 and RPBE are such single points on r²SCAN+rVV10's structures, and not those methods' own minima or saddles. RPBE has no dispersion term, so can put a state that dispersion binds, as it does a large adsorbed molecule, far too high. Short launches in RPBE start each run, seed its spins, and print the charges of r²SCAN+rVV10's orbitals, which they then hold still. Their energies and forces, of which VASP can warn, aren't used.", "search": "Paths were searched with the potential PET-MAD (PET-MAD-S 1.6, learned from r²SCAN without spin), with D3(BJ) added. From 32 choices of reacting atoms it relaxed 160 poses with the bonds half made, tried to climb from 32 of them to saddles, and drove the bonds from 20 other starts, and found 8 paths, repeats included. The choices were of these sorts: at an OH bonded to one Ga, with that group's own hydrogen; at an OH bonded to two Zn, with that group's own hydrogen; at an OH bonded to one Ga and one In, with that group's own hydrogen; at an OH bonded to one Ga, with the proton of a neighbour, an OH bonded to one Ga; at an OH bonded to two Zn, with the proton of a neighbour, an OH bonded to one In and one Zn; at an OH bonded to one Ga, with the proton of a neighbour, an OH bonded to two Zn; at an OH bonded to one Ga and one In, with the proton of a neighbour, an OH bonded to one Ga and one In; at an OH bonded to one Ga and one In, with that group's own hydrogen, from a start that also touches an OH bonded to two Zn; and 3 more. A second learned potential made 185 further searches for saddles and relaxed 200 poses of the adsorbed gas. One of the lowest paths was then tried in DFT. A path, or another reaction altogether, may exist.", "zero_point_terms": "They are harmonic, from the vibrations of 14 atoms at and around the reacting bonds, with all the others held. Each is for r²SCAN+rVV10's own states, and needn't suit a method whose value is between others. DFT's are from central differences of 0.03 Å, which soften the turning of an X–H, so that a free H₂'s or HF's reads up to about 200i cm⁻¹. "}, "known_errors": ["This sort of step missed our check against measurements. Against 4 measured apparent activation energies, of silanes with silica's OH and of water with Al–CH₃, with zero-point terms added, r²SCAN+rVV10 was off by 0.27 eV on average (31% of their mean size), and too low in 2. On the same structures the error was 0.26 eV (30%) in HSE06-D3(BJ), 0.28 eV (33%) in rev-vdW-DF2, 0.48 eV (56%) in RPBE. Of 5 differences over 0.3 eV between those cases, r²SCAN+rVV10 had the right sign in 3, and was off by 0.45 eV (55%) on average. One reference was measured in supercritical CO₂, and one is our slope through two measured rates. No barrier of a metal precursor, or on a nitride, was checked. As a rough test of energies, one molecule's ligand exchanges in r²SCAN+rVV10 released this share of a whole cycle's measured heat, which includes the film's condensation: 72% for Al₂O₃. These checks, and any counts of repeated searches, are from calculations in our DFT code, another code. On our DFT code's structures for 81 cases, VASP's barriers and energies differed from that code's by a mean 0.016 eV in r²SCAN+rVV10 (1.4% of their mean size), by 0.009 eV or less in HSE06-D3(BJ) and RPBE (under 1%), and by 0.031 eV in rev-vdW-DF2 (3%). In the 38 quickest of 64 cases that were repeated whole, r²SCAN+rVV10's values differed by a median 0.013 eV (1%). But three of those searches ended with another path or site, and had values up to fourfold, or 1.5 eV, apart.", "In 97 random steps of this kind, searched with one potential, a second search with twice the tries found a path more than 0.1 eV lower, or one with no barrier, in 16, where barriers averaged 0.9 eV. Three slower ones hadn't ended, and neither search can find a mechanism that wasn't among its routes.", "In our DFT code, a finer k-mesh moved barriers and reaction energies by under 0.01 eV on average (under 1%), and by 0.17 eV at most.", "Energies are electronic ones, extrapolated to no smearing, with no zero-point, thermal or entropy terms and no spin–orbit coupling. They hold for this slab and coverage, and the slab's size wasn't varied for this case."], "doubts": ["Some of these results are doubtful; see the notes after them."], "reacting_bonds": {"where_the_product's_search_began": "at an OH bonded to one Ga and one In, with that group's own hydrogen, from a start that also touches an OH bonded to two Zn", "bonds_to_form": ["H104–Cl107", "W106–O103"], "bonds_to_break": ["O103–H104"], "pairs_that_the_search_drew_together": ["W106–O61"], "bonds_free_to_break_or_stay": ["W106–Cl107"]}, "outcome": "No path for this step was found, so the barrier is unknown. One search ended thus: “The search hadn't ended after 103 DFT calculations.” The surface after the step is the product that the potential put first, relaxed by DFT. The lowest product found is another.", "values": [{"quantity": "barrier", "definition": "No path was found.", "eV": null}, {"quantity": "adsorption energy", "definition": "The energy of the adsorbed complex less that of the reactants apart. It's negative where the gas binds. The value includes a change of the surface's own, in which Ga51–O68, In63–O100, O67–Zn73 and O100–H101 parted. Places near the reacting sites were searched, and DFT also began from the lowest pose of a separate search over the whole face.", "eV": {"r²SCAN+rVV10": -3.35, "HSE06-D3(BJ)": -3.49, "rev-vdW-DF2": -2.89, "RPBE": -1.22}}, {"quantity": "reaction energy", "definition": "The energy of the products apart less that of the reactants apart. It's negative where the step releases energy.", "eV": {"r²SCAN+rVV10": -1.8, "HSE06-D3(BJ)": -1.89, "rev-vdW-DF2": -1.58, "RPBE": 0.04}}, {"quantity": "reaction energy to the lowest product found", "definition": "The same equation's energy, to the lowest product of a separate search over sites and conformers, which a learned potential proposed and DFT relaxed. No path to that product was calculated. This case's series take this value. Its route or site, before it relaxed: at an OH bonded to one Ga and one In, with that group's own hydrogen, from a start that also touches an OH bonded to two Zn. In it O61 is bonded to H99, Zn60, W106 and Zn75; O103 is bonded to W106; W106 is bonded to O103, O61, Cl107, Cl110, Cl111 and Cl109. The surface has also rebuilt (Ga58–O67 formed, and In64–O72 and O67–Zn73 parted), which the value includes.", "eV": {"r²SCAN+rVV10": -2.08, "HSE06-D3(BJ)": -2.32, "rev-vdW-DF2": -1.68, "RPBE": 0.01}, "agreement": "The slab's 3 methods with dispersion agree on the sign, and span 0.64 eV, or 31% of r²SCAN+rVV10's value."}], "notes": ["HSE06-D3(BJ)'s values, and any that build on them, are less sure for the surface after the step, where r²SCAN+rVV10's gap is under 0.3 eV, since exact exchange on so few k-points can open a false gap.", "HSE06-D3(BJ)'s exact exchange is on VASP's coarser grid (PRECFOCK = Fast). "], "states": {"about": "All of these are r²SCAN+rVV10's, unless a key names another method. An atom's number is its place in the cell, and a bonded neighbour is any atom within about 1.3 times the sum of the covalent radii, which at a saddle can be a mere contact. Energies count from the surface before the step, with any arriving gas far away. Stiff vibrations are the harmonic ones above 1300 cm⁻¹, of the atoms around the reacting bonds alone. An atom's moment is that within its Voronoi cell. A slab's gap and edges are those of the whole thin slab at its k-points, surface states and underside included, so they aren't the material's own. Where a molecule has no bound empty level, its LUMO is a state of its box. The dipole is the whole cell's, and is positive where its positive end is on top. Bader's charges are from VASP's smooth valence density, in basins that critic2 found, and in tests lay up to 0.23 e from those of our DFT code (about 6% of Si's, and 10% of H's). ", "in_order": [{"state": "the surface before the step", "is": "a minimum", "lengths_Å": {"O103–H104": 0.98}, "stiff_vibrations_per_cm": [3363, 3770], "bonded_neighbours_Å": {"O61": "H99 0.97, Zn75 1.98, Zn60 1.98", "O103": "H104 0.98, Ga84 1.91, In31 2.19", "H104": "O103 0.98"}, "bader_charges_e": {"O61": -1.29, "O103": -1.32, "H104": 0.67}, "gap_eV": {"r²SCAN+rVV10": 1.87, "HSE06-D3(BJ)": 3.01}, "band_edges_from_the_vacuum_eV": {"r²SCAN+rVV10": {"highest_filled": -5.86, "lowest_empty": -3.99}, "HSE06-D3(BJ)": {"highest_filled": -6.69, "lowest_empty": -3.68}}, "dipole_e_Å": -0.34}, {"state": "the arriving gas", "is": "a molecule of WCl₅", "lengths_Å": {"W106–Cl107": 2.31}, "bonded_neighbours_Å": {"W106": "Cl111 2.23, Cl110 2.23, Cl108 2.24, Cl109 2.31, Cl107 2.31", "Cl107": "W106 2.31"}, "bader_charges_e": {"W106": 2.21, "Cl107": -0.49}, "moments_muB": {"molecule": 1.0, "W106": 0.79}, "homo_lumo_gap_eV": {"r²SCAN+rVV10": 0.53, "HSE06-D3(BJ)": 1.55}}, {"state": "the adsorbed complex", "is": "a minimum off the path, the lowest that was found with the gas whole, which may lie at another site", "energy_eV": -3.35, "lengths_Å": {"W106–Cl107": 2.46, "W106–O100": 1.79, "Cl111–In63": 2.53}, "stiff_vibrations_per_cm": [3119, 3673], "bonded_neighbours_Å": {"In63": "O68 2.03, O82 2.11, O76 2.17, O72 2.19, Cl111 2.53", "O100": "W106 1.79, Zn73 2.04, Zn75 2.27", "W106": "O100 1.79, Cl110 2.31, Cl108 2.31, Cl109 2.35, Cl107 2.46, Cl111 2.53", "Cl107": "W106 2.46", "Cl111": "W106 2.53, In63 2.53"}, "bader_charges_e": {"In63": 1.9, "O100": -1.05, "W106": 2.38, "Cl107": -0.65, "Cl111": -0.59, "sum over the atoms from the gas": -0.46}, "moments_muB": {"cell": 1.0, "W106": 0.81}, "gap_eV": {"r²SCAN+rVV10": 1.19, "HSE06-D3(BJ)": 2.26}, "dipole_e_Å": -1.05, "other_bonds_since_the_reactants": "Ga58–O67, In63–Cl111, Zn73–O100, O94–H101 and O100–W106 formed, and Ga51–O68, In63–O100, O67–Zn73 and O100–H101 parted"}, {"state": "the surface after the step", "is": "a minimum", "lengths_Å": {"W106–O103": 1.77, "W106–O61": 1.91}, "stiff_vibrations_per_cm": [3564], "bonded_neighbours_Å": {"O61": "W106 1.91, Zn60 1.96, Zn75 2.03", "O103": "W106 1.77, Ga84 2.07", "W106": "O103 1.77, O61 1.91, Cl111 2.37, Cl110 2.39, Cl108 2.47, Cl109 2.52"}, "bader_charges_e": {"O61": -1.16, "O103": -1.05, "W106": 2.47}, "moments_muB": {"cell": 1.0, "W106": 0.78}, "gap_eV": {"r²SCAN+rVV10": 0.1, "HSE06-D3(BJ)": 1.12}, "band_edges_from_the_vacuum_eV": {"r²SCAN+rVV10": {"highest_filled": -5.53, "lowest_empty": -5.43}, "HSE06-D3(BJ)": {"highest_filled": -6.28, "lowest_empty": -5.16}}, "dipole_e_Å": -1.29, "other_bonds_since_the_reactants": "Zn73–Cl111 and O97–H99 formed, and In31–O103 and O61–H99 parted"}, {"state": "the leaving gas", "is": "a molecule of HCl", "lengths_Å": {"H104–Cl107": 1.28}, "stiff_vibrations_per_cm": [2975], "bonded_neighbours_Å": {"H104": "Cl107 1.28", "Cl107": "H104 1.28"}, "bader_charges_e": {"H104": 0.3, "Cl107": -0.3}, "homo_lumo_gap_eV": {"r²SCAN+rVV10": 7.8, "HSE06-D3(BJ)": 8.31}}]}, "structures": {"about": "Positions in Å of the reacting groups and the atoms that hold them, with the vacuum along +z. The slab is periodic in its plane, so two bonded atoms may be printed a cell apart. The minima and saddles are r²SCAN+rVV10's.", "the surface before the step": "In31 2.28 5.44 13.28; Zn60 4.09 8.61 14.15; O61 2.91 8.68 15.75; Zn73 -0.56 8.41 16.23; Zn75 1.89 10.30 15.20; Ga84 0.19 5.36 15.76; H99 3.39 8.75 16.58; O103 1.30 6.61 14.84; H104 1.85 7.29 15.30", "the surface after the step": "In31 2.40 5.33 13.26; Zn60 4.19 8.60 14.12; O61 3.35 8.92 15.86; Zn73 -0.50 8.52 16.62; Zn75 1.97 10.26 15.23; Ga84 0.18 5.33 15.92; H99 5.14 10.53 16.36; O103 1.87 6.52 15.88; W106 3.09 7.33 16.88; Cl108 3.09 5.41 18.44; Cl109 4.82 8.11 18.53; Cl110 4.95 6.33 15.76; Cl111 1.55 8.53 18.21"}, "notes_on_the_results": {"doubts": ["By the adsorbed complex, O100–H101 parted too. The equation doesn't show that, and the energies include it.", "By the surface after the step, O61–H99 parted too. The equation doesn't show that, and the energies include it.", "In the lowest product the gas's fragment has pulled O103 away from the atoms that held it. The equation doesn't show that, and the energies include it."]}, "run_times": ["search for the step's paths with the learned potential PET-MAD and D3(BJ) (111 atoms): 5,148 s on 16 vCPUs (AMD EPYC).", "first guesses at the step's saddles with the learned potential PET-MAD and D3(BJ) (111 atoms): 484 s on 16 vCPUs (AMD EPYC).", "searches for saddles and their ends with a learned potential, and not DFT, 3 runs (111 atoms): 33 to 372 s each on one shared H100.", "turning groups about their bonds, with no energies: 3 s on 4 vCPUs (AMD EPYC).", "relaxations with a learned potential, and not DFT, 2 runs (109 to 111 atoms): 23 to 61 s each on one shared H100.", "checks of the proposed structures with the learned potential PET-MAD and D3(BJ), 2 runs (111 atoms): 87 to 534 s each on 8 vCPUs (AMD EPYC).", "r²SCAN+rVV10 relaxation in VASP, with the learned potential PET-MAD choosing the steps, 11 runs (105 to 111 atoms): 822 to 48,278 s each on 32 vCPUs (AMD EPYC, Intel Xeon).", "r²SCAN+rVV10 single point in VASP, after a rough start in RPBE, 9 runs (105 to 111 atoms): 725 to 6,755 s each on 32 vCPUs (AMD EPYC, Intel Xeon).", "r²SCAN+rVV10 relaxation of a molecule in VASP, with the learned potential PET-MAD choosing the steps, 2 runs (2 to 6 atoms): 78 to 1,656 s each on 8 vCPUs (AMD EPYC, Intel Xeon).", "r²SCAN+rVV10 single point of a molecule in VASP, after a rough start in RPBE, 2 runs (2 to 6 atoms): 128 to 889 s each on 8 vCPUs (AMD EPYC, Intel Xeon).", "r²SCAN+rVV10 search for saddles and their ends in VASP, with the learned potential PET-MAD choosing the steps (111 atoms): 90,413 s on 32 vCPUs (AMD EPYC).", "search for the lowest product with the learned potential PET-MAD and D3(BJ) (111 atoms): 382 s on 16 vCPUs (Intel Xeon).", "relaxations with the learned potential PET-MAD and D3(BJ) (109 atoms): 180 s on 16 vCPUs (Intel Xeon).", "rev-vdW-DF2 single point in VASP, after a rough start in RPBE, 4 runs (105 to 111 atoms): 678 to 7,483 s each on 16 vCPUs (AMD EPYC, Intel Xeon).", "RPBE single point in VASP, after a rough start in RPBE, 4 runs (105 to 111 atoms): 589 to 2,299 s each on 16 vCPUs (AMD EPYC, Intel Xeon).", "HSE06-D3(BJ) single point in VASP, after a rough start in RPBE, 4 runs (105 to 111 atoms): 1,147 to 9,395 s each on 32 vCPUs (AMD EPYC, Intel Xeon).", "rev-vdW-DF2 single point of a molecule in VASP, after a rough start in RPBE, 2 runs (2 to 6 atoms): 29 to 3,749 s each on 8 vCPUs (AMD EPYC).", "RPBE single point of a molecule in VASP, after a rough start in RPBE, 2 runs (2 to 6 atoms): 25 to 1,553 s each on 8 vCPUs (AMD EPYC).", "HSE06-D3(BJ) single point of a molecule in VASP, after a rough start in RPBE, 2 runs (2 to 6 atoms): 38 to 915 s each on 8 vCPUs (AMD EPYC).", "r²SCAN+rVV10 force constants by finite differences in VASP, 3 runs (105 to 111 atoms): 4,105 to 37,080 s each on 32 vCPUs (AMD EPYC, Intel Xeon).", "r²SCAN+rVV10 force constants by finite differences in VASP, 2 runs (2 to 6 atoms): 259 to 20,051 s each on 8 vCPUs (AMD EPYC, Intel Xeon)."]}